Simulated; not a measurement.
{"formula": "Cr2N", "space_group": "I4_1/amd", "property": "magnetic ground state among collinear orders", "method": {"name": "r²SCAN", "program": "dft", "known_error": "On metals of V to Ni other than oxides and halides in our tests, it told rightly whether a magnet has a net moment or is an antiferromagnet in 82 of 96, made strong magnets' net moments 14% too large on average, and gave moments to 13 of 22 that have no magnetic order. Its competing phases and elements may have used any of our builds. Put on one zero, their energies agreed within 0.13 meV per atom in nine of ten, but about one magnetic run in fifty ended in another state."}, "notes": ["The moments are spins alone, and a site's is that within a sphere whose radius is about 0.4 of its atom's shortest bond.", "Plain r²SCAN's moments in the antiferromagnetic metals that we tested were about right where the measured ones are large, but 1 to 2 μB too high where those are about 2 μB or less. Plain r²SCAN also gives moments, small or large, to many metals that have no magnetic order.", "r²SCAN puts the magnetic metals Cr, Fe and Co too low in energy beside many of their compounds, so this crystal's energy above the hull may be too high."], "caution": "Some of these results are doubtful; see the notes after them.", "structure": {"origin_choice": 2, "cell": {"a": 4.036, "c": 8.354}, "sites": [["Cr", "8e", 0, 0.25, 0.1113], ["N", "4a", 0, 0.75, 0.125]], "relaxed_in": "r²SCAN", "starting_structure": "a calculated one from the Alexandria database"}, "values": {"magnetic_order": "antiferromagnetic", "kind_of_order_is_decided_in_this_method": true, "net_moment_μB_per_formula_unit": 0.0, "site_moments_μB": {"Cr": [2.4, -2.4]}, "list_of_orders": [{"order": "spins opposed in all of the Cr–Cr pairs at 2.74 Å, half at 2.82 Å, none at 2.92 Å, half at 3.88 Å, none of the bridged Cr–Cr pairs at 3.98 Å and half of the Cr–Cr pairs at 4.13 Å", "energy_meV_per_magnetic_atom": -441}, {"order": "spins opposed in 3/4 of the Cr–Cr pairs at 2.74 Å, 5/8 at 2.82 Å, 1/4 at 2.92 Å, none at 3.88 Å, half of the bridged Cr–Cr pairs at 3.98 Å and all of the Cr–Cr pairs at 4.13 Å", "energy_meV_per_magnetic_atom": -419}, {"order": "spins opposed in all of the Cr–Cr pairs at 2.74 Å, half at 2.82 Å, all at 2.92 Å, none at 3.88 Å, none of the bridged Cr–Cr pairs at 3.98 Å and none of the Cr–Cr pairs at 4.13 Å", "energy_meV_per_magnetic_atom": -416}, {"order": "the ground state's order (spins opposed in all of the Cr–Cr pairs at 2.74 Å, half at 2.82 Å, all at 2.92 Å, all at 3.88 Å, none of the bridged Cr–Cr pairs at 3.98 Å and all of the Cr–Cr pairs at 4.13 Å)", "energy_meV_per_magnetic_atom": -386}, {"order": "spins opposed in half of the Cr–Cr pairs at 2.74 Å, half at 2.82 Å, half at 2.92 Å, all at 3.88 Å, all of the bridged Cr–Cr pairs at 3.98 Å and all of the Cr–Cr pairs at 4.13 Å", "energy_meV_per_magnetic_atom": -346}, {"order": "parallel spins (1.6 μB on Cr)", "energy_meV_per_magnetic_atom": 0}]}, "ground_state": {"method": "r²SCAN", "program": "dft", "energy_above_hull_meV_per_atom": 153}, "notes_on_the_results": {"notes": ["By their coarse meshes of k-points, the list's energies can be several meV off.", "Another structure of this formula, one built by analogy with a form of Mn₂N, in space group Pbcn, lies 26 meV per atom below the crystal.", "Another structure of this formula, a measured one (COD 4311894) in space group P-31m, lies 15 meV per atom below the crystal.", "Spins are opposed in all of the Cr–Cr pairs at 2.74 Å and in all at 2.86 Å. The pairs that N bridges at over 140° are Cr–N–Cr at 3.95 Å (180°), all opposed; and Cr–N–Cr at 4.04 Å (173°), all parallel.", "This is the lowest state found from 29 collinear starts. The list's distances and energies, per Cr, are from rougher runs with fewer k-points, on one structure from earlier in the search, far from the final one. With the two compared states relaxed and with the full k-points, this state lies 339 meV per Cr below parallel spins. The order that is lowest in the list ends 2.3 meV per Cr above this one. The list leaves out further states, from −403 up.", "By our own fit to the orders' energies, the couplings compete. So a non-collinear order, which this search leaves out, may be lower."]}}